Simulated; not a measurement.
{"formula": "K3Sm(BO3)2", "space_group": "Pnma", "property": "relaxed structure and formation energy", "method": {"name": "r²SCAN", "program": "our DFT code", "known_error": "On compounds of trivalent lanthanides with 4f in the core in our tests, it missed measured volumes by 1.5% and five formation enthalpies by 0.1 eV per atom on average. Its competing phases and elements may have used any of our builds. Put on one zero, their energies agreed within 0.13 meV per atom in nine of ten, but about one magnetic run in fifty ended in another state."}, "notes": ["A learned potential took the relaxation's first steps, and DFT finished it. No distortion of lower symmetry was looked for, except any that an order of spins or orbitals brings, so the crystal may be unstable against one.", "The hull is built from a list of measured and predicted phases of these elements, in the same method. Most of those were relaxed by a learned potential and then loosely by DFT, which in a few left the potential's cell as it was.", "A label such as K1 counts that element's sites, in the structure's order.", "The formation energy is relative to bcc K, rhombohedral Sm, α-rhombohedral B and O₂ molecules.", "Sm is calculated as trivalent, with its 4f electrons held in the core, so their moment and levels are left out. Its PAW file is pslibrary's, regenerated with an added f projector that was set by agreement with VASP.", "Holding 4f in the core leaves false steps in formation energy from one lanthanide to the next. In our tests against measurement, and relative to La₂O₃, the sesquioxides in plain r²SCAN are bound too weakly by 0.4 eV for each Pr, 0.25 for Nd and 0.1 for Sm, and too strongly by up to 0.1 for Tb to Er and 0.2 for Tm. Gd's and Lu's, with 4f in the valence, are 0.15 and 0.2 too weak on that scale. The steps are smaller in alloys. The energy above the hull mostly cancels these steps. A frozen 4f shell overstates the lanthanides' contraction. In our r²SCAN tests against measured cells, insulators' volumes were typically 2% too large with Pr or Nd and 1 to 2% too small with Dy to Tm, against 0.5% too large with Y, La or Lu. Sm's empty 4f level may really lie below the conduction band, and narrow the gap.", "The gap in r²SCAN is usually too narrow, unless a real 4f level lies inside it."], "values": {"formation_energy_eV_per_atom": -2.679, "energy_above_hull_meV_per_atom": 0, "band_gap_eV": 4.12, "gap_is_direct": true, "least_direct_gap_eV": 4.12, "density_g_per_cm3": 3.58, "volume_Å3_per_atom": 14.87, "magnetic_order_without_4f_moments": "none", "dimensions_of_bonding": 3, "is_polar": false, "nearest_neighbours_Å": {"B–O": 1.37, "Sm–O": 2.35, "K–O": 2.61}, "neighbours": {"K1": "6 O at 2.70 to 3.07 Å", "K2": "8 O (5 at 2.61 to 2.74 and 3 at 3.08 to 3.10 Å)", "Sm": "7 O at 2.35 to 2.45 Å [SmO₇ pentagonal bipyramid]", "B1 and B2": "3 O at 1.37 to 1.40 Å", "O1 and O2": "1 B at 1.37 Å, 1 Sm at 2.43 to 2.45 Å and 3 K at 2.61 to 2.76 Å", "O3": "1 B at 1.40 Å, 2 Sm at 2.41 and 2.43 Å and 2 K at 2.65 Å", "O4": "1 B at 1.39 Å, 1 Sm at 2.35 Å and 4 K (2 at 2.73 and 2 at 2.74 Å)", "O5": "1 B at 1.39 Å, 1 Sm at 2.36 Å and 5 K at 3.04 to 3.10 Å"}, "shortest_distances_of_other_pairs_Å": {"K–B": 3.07, "K–Sm": 3.5, "K–K": 3.51}, "lowest_mixture_of_other_formulas": [{"formula": "K4B2O5", "space_group": "C2/c", "share_of_atoms": 0.458, "formation_energy_eV_per_atom": -2.24, "structure_is_by_analogy": true}, {"formula": "KBO2", "space_group": "R-3c", "share_of_atoms": 0.333, "formation_energy_eV_per_atom": -2.467, "structure_is_from": "the Materials Project"}, {"formula": "Sm2O3", "space_group": "Ia-3", "share_of_atoms": 0.208, "formation_energy_eV_per_atom": -3.729, "structure_is_from": "the Materials Project"}], "energy_above_that_mixture_meV_per_atom": -53}, "structure": {"cell": {"a": 8.982, "b": 7.129, "c": 11.149}, "sites": [["K", "4c", 0.0609, 0.25, 0.1323], ["K", "8d", 0.1967, 0.0035, 0.4038], ["Sm", "4c", 0.1278, 0.25, 0.6699], ["B", "4c", 0.4106, 0.25, 0.1156], ["B", "4c", 0.4392, 0.25, 0.6252], ["O", "4c", 0.0908, 0.25, 0.8859], ["O", "4c", 0.34, 0.25, 0.5323], ["O", "4c", 0.3804, 0.25, 0.7419], ["O", "4c", 0.4911, 0.25, 0.0094], ["O", "8d", 0.1285, 0.5813, 0.669]], "relaxed_in": "r²SCAN", "before_relaxation": {"source": "a calculated one from the Materials Project", "space_group": "Pnma", "cell": {"a": 9.09, "b": 7.2, "c": 11.286}, "sites": [["K", "4c", 0.0609, 0.25, 0.1304], ["K", "8d", 0.1991, 0.0036, 0.403], ["Sm", "4c", 0.1262, 0.25, 0.6689], ["B", "4c", 0.4113, 0.25, 0.116], ["B", "4c", 0.4375, 0.25, 0.6265], ["O", "4c", 0.0885, 0.25, 0.8841], ["O", "4c", 0.3391, 0.25, 0.5336], ["O", "4c", 0.3784, 0.25, 0.7424], ["O", "4c", 0.4916, 0.25, 0.0101], ["O", "8d", 0.1279, 0.5814, 0.6692]]}}, "notes_on_the_results": {"notes": ["Through its 7 O, Sm shares edges with 2 B, and corners with 2 Sm and 3 B. Through its 3 O, B1 shares corners with 3 Sm. Through its 3 O, B2 shares edges with 2 Sm. That count leaves out K.", "Learned potentials relaxed some other structures of this formula and put them higher, and DFT didn't calculate them, so one may still be lower. The nearest is in space group Pnnm, and is estimated to lie about 10 meV per atom higher.", "The relaxed crystal is itself among the listed phases, one from the Materials Project, and the Materials Project or the COD lists a sample in its space group.", "No moments survive from a start with parallel spins.", "The band gap is direct, at Γ."]}, "run_times": {"relaxation_and_ground_state": ["The learned potential PET-OMat, first guess at the structure, which DFT may not use (48 atoms): 14 s on 4 vCPUs (Intel Xeon).", "Our DFT code, r²SCAN single point, 2 runs (48 atoms): 17 s (18 k-points, spin-polarised) and 29 s (72 k-points) on 16 vCPUs.", "Our DFT code, r²SCAN relaxation (48 atoms, 18 k-points, 5 steps): 19 s on 16 vCPUs (AMD EPYC).", "Our DFT code, r²SCAN single point with band energies, 2 runs (48 atoms, 18 k-points): 13 s (bands at 4 k-points) and 41 s (bands at 40 k-points) on 16 vCPUs (AMD EPYC).", "Together these used 33 vCPU-minutes."]}}